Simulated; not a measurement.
{"formula": "C12H14MoO3Si", "space_group": "P-1", "property": "electric field gradients and quadrupole couplings", "method": {"name": "r²SCAN+rVV10", "program": "dft", "known_error": "In our tests on 74 crystals, 83 quadrupole couplings of various elements lay typically 10% from the measured ones, and within 25% four times in five, though small ones can be far off."}, "notes": ["The gradients are for atoms at rest. Vzz is the tensor's principal value of largest size. A coupling is the size of eQVzz/h, for the isotope's tabulated quadrupole moment Q (Stone, IAEA, INDC(NDS)-0833, 2021). A site's number counts its element's sites in the structure's order.", "Our tests had no ²H. Where water or a CH₃, NH₃ or NH₄ group turns, a measured coupling is an average, and can be far smaller.", "The remaining notes are on the crystal's structure and ground state.", "In a crystal of molecules, the gap in r²SCAN+rVV10 was typically 35 to 45% narrower than by G₀W₀ in our tests."], "caution": "Some of these results are doubtful; see the notes after them.", "structure": {"cell": {"a": 6.272, "b": 6.747, "c": 16.049, "alpha": 83.94, "beta": 78.85, "gamma": 77.02}, "sites": [["Mo", "2i", 0.2511, 0.037, 0.3309], ["H", "2i", 0.048, 0.4289, 0.8585], ["H", "2i", 0.1018, 0.0914, 0.0326], ["H", "2i", 0.1236, 0.9488, 0.8878], ["H", "2i", 0.1463, 0.0884, 0.7257], ["H", "2i", 0.0851, 0.6042, 0.0348], ["H", "2i", 0.079, 0.1677, 0.1364], ["H", "2i", 0.1779, 0.1082, 0.5692], ["H", "2i", 0.1565, 0.7529, 0.4979], ["H", "2i", 0.2275, 0.439, 0.1083], ["H", "2i", 0.3841, 0.3839, 0.9087], ["H", "2i", 0.4009, 0.1192, 0.904], ["H", "2i", 0.4448, 0.361, 0.7494], ["H", "2i", 0.4696, 0.2118, 0.9921], ["H", "2i", 0.477, 0.374, 0.5936], ["Si", "2i", 0.2233, 0.7957, 0.1291], ["C", "2i", 0.0185, 0.1639, 0.6082], ["C", "2i", 0.0012, 0.8464, 0.3019], ["C", "2i", 0.0236, 0.2865, 0.3288], ["C", "2i", 0.0541, 0.0493, 0.1001], ["C", "2i", 0.1104, 0.5832, 0.1009], ["C", "2i", 0.1693, 0.7579, 0.4295], ["C", "2i", 0.2061, 0.776, 0.2487], ["C", "2i", 0.3896, 0.1565, 0.4064], ["C", "2i", 0.3777, 0.6865, 0.3776], ["C", "2i", 0.3947, 0.6949, 0.2889], ["C", "2i", 0.431, 0.1724, 0.2395], ["C", "2i", 0.48, 0.2319, 0.923], ["O", "2i", 0.1202, 0.5716, 0.6735], ["O", "2i", 0.4756, 0.2253, 0.4511], ["O", "2i", 0.4642, 0.7434, 0.8147]], "relaxed_in": "r²SCAN+rVV10", "starting_structure": "a measured one from the Crystallography Open Database"}, "values": {"sites": {"Mo": {"Vzz_1e21_V_per_m2": -1.62, "asymmetry": 0.63, "isotope": "95Mo", "quadrupole_coupling_size_MHz": 0.861, "highest_NQR_line_MHz": 0.242}, "H1": {"Vzz_1e21_V_per_m2": 2.88, "asymmetry": 0.02, "isotope": "2H", "quadrupole_coupling_size_MHz": 0.199, "highest_NQR_line_MHz": 0.151}, "H2": {"Vzz_1e21_V_per_m2": 2.88, "asymmetry": 0.02, "isotope": "2H", "quadrupole_coupling_size_MHz": 0.199, "highest_NQR_line_MHz": 0.151}, "H3": {"Vzz_1e21_V_per_m2": 2.89, "asymmetry": 0.03, "isotope": "2H", "quadrupole_coupling_size_MHz": 0.199, "highest_NQR_line_MHz": 0.151}, "H4": {"Vzz_1e21_V_per_m2": 2.81, "asymmetry": 0.07, "isotope": "2H", "quadrupole_coupling_size_MHz": 0.195, "highest_NQR_line_MHz": 0.149}, "H5": {"Vzz_1e21_V_per_m2": 2.85, "asymmetry": 0.02, "isotope": "2H", "quadrupole_coupling_size_MHz": 0.197, "highest_NQR_line_MHz": 0.149}, "H6": {"Vzz_1e21_V_per_m2": 2.87, "asymmetry": 0.03, "isotope": "2H", "quadrupole_coupling_size_MHz": 0.198, "highest_NQR_line_MHz": 0.15}, "H7": {"Vzz_1e21_V_per_m2": 2.85, "asymmetry": 0.06, "isotope": "2H", "quadrupole_coupling_size_MHz": 0.197, "highest_NQR_line_MHz": 0.151}, "H8": {"Vzz_1e21_V_per_m2": 2.85, "asymmetry": 0.05, "isotope": "2H", "quadrupole_coupling_size_MHz": 0.197, "highest_NQR_line_MHz": 0.15}, "H9": {"Vzz_1e21_V_per_m2": 2.88, "asymmetry": 0.03, "isotope": "2H", "quadrupole_coupling_size_MHz": 0.199, "highest_NQR_line_MHz": 0.151}, "H10": {"Vzz_1e21_V_per_m2": 2.85, "asymmetry": 0.04, "isotope": "2H", "quadrupole_coupling_size_MHz": 0.197, "highest_NQR_line_MHz": 0.149}, "H11": {"Vzz_1e21_V_per_m2": 2.88, "asymmetry": 0.03, "isotope": "2H", "quadrupole_coupling_size_MHz": 0.199, "highest_NQR_line_MHz": 0.151}, "H12": {"Vzz_1e21_V_per_m2": 2.86, "asymmetry": 0.06, "isotope": "2H", "quadrupole_coupling_size_MHz": 0.197, "highest_NQR_line_MHz": 0.151}, "H13": {"Vzz_1e21_V_per_m2": 2.85, "asymmetry": 0.03, "isotope": "2H", "quadrupole_coupling_size_MHz": 0.197, "highest_NQR_line_MHz": 0.149}, "H14": {"Vzz_1e21_V_per_m2": 2.87, "asymmetry": 0.05, "isotope": "2H", "quadrupole_coupling_size_MHz": 0.198, "highest_NQR_line_MHz": 0.151}, "Si": {"Vzz_1e21_V_per_m2": 2.65, "asymmetry": 0.11}, "C1": {"Vzz_1e21_V_per_m2": 3.24, "asymmetry": 0.12}, "C2": {"Vzz_1e21_V_per_m2": 3.08, "asymmetry": 0.16}, "C3": {"Vzz_1e21_V_per_m2": -6.07, "asymmetry": 0.05}, "C4": {"Vzz_1e21_V_per_m2": -0.9, "asymmetry": 0.14}, "C5": {"Vzz_1e21_V_per_m2": -0.98, "asymmetry": 0.24}, "C6": {"Vzz_1e21_V_per_m2": 3.33, "asymmetry": 0.14}, "C7": {"Vzz_1e21_V_per_m2": 3.7, "asymmetry": 0.61}, "C8": {"Vzz_1e21_V_per_m2": -6.07, "asymmetry": 0.04}, "C9": {"Vzz_1e21_V_per_m2": 3.32, "asymmetry": 0.2}, "C10": {"Vzz_1e21_V_per_m2": 3.24, "asymmetry": 0.15}, "C11": {"Vzz_1e21_V_per_m2": -6.06, "asymmetry": 0.04}, "C12": {"Vzz_1e21_V_per_m2": -1.11, "asymmetry": 0.18}, "O1": {"Vzz_1e21_V_per_m2": -0.65, "asymmetry": 0.38, "Vzz_axis": "at 87° to its shortest bond (to C)", "isotope": "17O", "quadrupole_coupling_size_MHz": 0.4, "highest_NQR_line_MHz": 0.117}, "O2": {"Vzz_1e21_V_per_m2": 0.52, "asymmetry": 0.87, "Vzz_axis": "towards a neighbouring C", "isotope": "17O", "quadrupole_coupling_size_MHz": 0.323, "highest_NQR_line_MHz": 0.087}, "O3": {"Vzz_1e21_V_per_m2": -0.54, "asymmetry": 0.75, "Vzz_axis": "at 85° to its shortest bond (to C)", "isotope": "17O", "quadrupole_coupling_size_MHz": 0.337, "highest_NQR_line_MHz": 0.093}}}, "ground_state": {"method": "r²SCAN+rVV10", "program": "dft", "energy_above_hull_meV_per_atom": 300, "magnetic_order": "none"}, "notes_on_the_results": {"notes": ["By Löwdin's projections, O1's p orbital along the axis of Vzz holds 1.53 electrons, and the two across it 1.54 each on average; O2's p orbital along the axis of Vzz holds 1.56 electrons, and the two across it 1.53 each on average; O3's p orbital along the axis of Vzz holds 1.53 electrons, and the two across it 1.54 each on average. These counts move charge from anions to cations, so they compare only between sites with like neighbours, and to about 0.03 electron. In our tests an imbalance of under 0.2 electron followed the gradient poorly.", "Where the asymmetry is near 1, Vzz's sign and axis say little.", "The remaining notes are on the crystal's structure and ground state.", "Its volume ends 9% smaller than in the measured structure from which it began. The calculation leaves out thermal and zero-point expansion."]}, "run_times": {"this_property": ["r²SCAN+rVV10 single point with electric field gradients (62 atoms, 60 k-points): 23 s on 16 vCPUs (AMD EPYC).", "r²SCAN+rVV10 single point (62 atoms, 60 k-points): 48 s on 16 vCPUs (AMD EPYC).", "Together these used 19 vCPU-minutes."]}}